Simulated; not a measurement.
{"property": "formation energy and charge levels of a defect in a 2D semiconductor or insulator", "host": "monolayer WS₂ (2H)", "formula": "WS2", "defect": "Br on a site of S beside a vacancy on a site of S in the same plane of atoms", "symbol": "Br_S–v_S", "series": ["Atoms on a site of S, beside a vacancy on a site of S in the same plane of atoms, in monolayer WS₂, with what is put in changing", "Monolayers with Br on the site of an anion beside a vacancy on the site of an anion in the same plane of atoms, with the host changing"], "method": "Plane-wave PAW DFT in our DFT code, on a free-standing monolayer that repeats only in its plane, with no symmetry and no vibrations. r²SCAN+rVV10 made 55 rough relaxations in a cell of 48 sites at one k-point, from different sites, remade bonds, random moves and net spins, and from the lowest neutral shapes among 120 relaxations in a learned potential. The search had no starts from the learned potential PET-MAD. In 3,051 other cases its starts gave a neutral form over 0.1 eV (4% of a typical gap) below the other first starts' in 1.0%, and such a form of another defect in 2.4%. That test covered only neutral states. r²SCAN+rVV10 relaxed the lowest few at each charge in the main cell of 108 sites at Γ, and HSE06, which has no dispersion here, relaxed the lowest few of those, and each charge's shape at the next. r²SCAN+rVV10 also tried HSE06's lowest. rev-vdW-DF2 relaxed only r²SCAN+rVV10's lowest, or failing that HSE06's. Each of these three functionals has its own lattice, which is held. Forces were brought under 0.025 eV/Å. The charges from −2 to +2 were tried. The screened hybrid is a single point on HSE06's structure. It is r²SCAN with a share of exact exchange that follows the sheet's calculated screening, from 7% at short range to 100% at long range. Spin–orbit coupling is only in the values that name it, which are single points with any moment along the normal. Each listed charge's lowest state in the main cell was tested by our DFT code's search for lower electronic states. A charged cell is corrected to a lone defect by our own form of the dielectric-slab correction (after Komsa and others, Phys. Rev. X 4, 031044), with r²SCAN+rVV10's static polarisabilities and the far atoms' potentials.", "lab_check_and_known_error": "This kind missed its lab check for levels, sites and ionisation energies, and passed it for the type of doping. The levels were measured by tunnelling in Mo and W dichalcogenides on substrates, while these sheets are free, and are themselves uncertain by 0.1 to 0.35 eV. With spin–orbit shifts added, HSE06's one-electron levels missed 21 measured depths by 0.30 eV on average (14% of the gap, against a mark of 10%), mostly by being shallower, and ordered 87% of clearly different pairs rightly. Its charge transition levels missed 12 by 0.29 eV (15%), the screened hybrid's by 0.27 (14%), and both ordered only 55% rightly. HSE06 had the measured type of doping in 24 of 26 cases, and the site, shape or spin in 10 of 14, some of them measured on thicker crystals, and two hosts' ionisation energies missed by 3% on average. Before doubtful measurements were set aside those were 25 of 29, 10 of 15 and, for three hosts, 6%. No formation energy was checked against a measurement. In r²SCAN+rVV10, and mostly in Mo and W dichalcogenides, a cell about twice as large moved formation energies and levels by 0.02 eV on average (under 1% of the mean energy or gap), though a shallow carrier's can move by 0.2. In that functional VASP repeated 49 formation energies to 0.02 eV on average (0.7% of their mean size), and 99 levels to under 0.01 eV (0.3% of the gap). In 59 cases from across this kind, a search with three times the starts found an HSE06 state that was over 0.1 eV lower (4% of a typical gap) at 10 of 195 charges, by up to 0.85 eV, though at none in a Mo or W dichalcogenide.", "definitions": "A defect counts as named while its guests stay near their sites and no other atom leaves its own by most of a bond. Other defects of the same atoms, such as swaps, weren't searched in full. Charge transition levels are thermodynamic, between the lowest shapes and spins found at each charge, and include the weakly screened energy of charging a sheet in vacuum. Of the band gaps, only the screened hybrid's and G₀W₀'s have that energy too, so a level just beyond another method's edge (a negative depth) can be inside a free sheet's gap. The screened hybrid's depths can be a few tenths of an eV too large, as its gap is mostly wider than G₀W₀'s and lacks spin–orbit coupling. A substrate or a dielectric would narrow the gap, and make donors and acceptors shallower. A carrier spreads over the cell if its mean weight on the outer half of the atoms is over 60% of that on all. A charge that is only such a carrier isn't counted, and a method that doesn't hold a charge has no value for its levels. A defect that is positive at mid-gap acts as a donor, and one that is negative as an acceptor, while a neutral one may still be a deep trap. There two charges are given where a level lies within 0.1 eV, and a neutral defect's spread carrier counts as given up. The screening length is 2π times the in-plane polarisability. One-electron levels are Kohn–Sham eigenvalues above that method's valence band, aligned by the far atoms with no charge correction. They're among the ten bands on either side of the last filled one, less those that spread over the cell. Without spin or spin–orbit coupling each holds two electrons. HSE06's solid reservoirs have r²SCAN+rVV10's cells, which are scaled to its own minimum unless they hold layers, chains or molecules. In a limit that is rich in one of the host's elements, the monolayer sets the other's, and no further compound is considered. A method in which the monolayer is unstable against its elements has no such limits. Heights count from the bent sheet, and nearest atoms are in Å from the defect's middle, with z along the normal. Moments are Hirshfeld's. A small v is a vacancy.", "notes": ["At the charge +2, r²SCAN+rVV10 didn't hold a further hole at the defect.", "In r²SCAN+rVV10 the level to the charge -2 lies well inside the conduction band, and isn't listed."], "host_values": {"lattice_constants_Å": {"HSE06": [3.159], "r²SCAN+rVV10": [3.17], "rev-vdW-DF2": [3.173]}, "bonds_in_HSE06_Å": {"W–S": [2.4]}, "band_gap_eV": {"HSE06": 2.36, "screened hybrid": 2.93, "r²SCAN+rVV10": 1.97, "rev-vdW-DF2": 1.86, "r²SCAN+rVV10 with spin–orbit coupling": 1.71, "G₀W₀ from r²SCAN, on HSE06's structure": 2.7}, "valence_band_from_the_vacuum_eV": {"HSE06": -6.11, "screened hybrid": -6.43, "r²SCAN+rVV10": -5.95, "rev-vdW-DF2": -5.93, "r²SCAN+rVV10 with spin–orbit coupling": -5.72}, "static_screening_length_in_r²SCAN+rVV10_Å": 37.7, "formation_energy_eV_per_formula_unit": {"HSE06": -2.74, "r²SCAN+rVV10": -2.55, "rev-vdW-DF2": -2.49}}, "formation_energy_when_neutral_eV": {"from solid Br (Cmce) and α-S": {"HSE06": 4.78, "r²SCAN+rVV10": 4.8, "rev-vdW-DF2": 4.7}, "on the two limits": "They are lower bounds, since a guest's own compounds with the host's elements may form first, which can raise them by several eV.", "W-rich, with Br from solid Br (Cmce)": {"HSE06": 2.04, "r²SCAN+rVV10": 2.25, "rev-vdW-DF2": 2.21}, "S-rich, with Br from solid Br (Cmce)": {"HSE06": 4.78, "r²SCAN+rVV10": 4.8, "rev-vdW-DF2": 4.7}}, "energy_to_part_it_into_its_two_neutral_defects_eV": {"HSE06": 0.55, "r²SCAN+rVV10": 0.54, "rev-vdW-DF2": 0.5}, "charge_with_the_Fermi_level_at_mid_gap": {"HSE06": "0", "screened hybrid": "0", "r²SCAN+rVV10": "0", "rev-vdW-DF2": "0"}, "charges_stable_within_the_gap": {"HSE06": [1, 0, -1], "screened hybrid": [1, 0, -1]}, "charge_transition_levels": [{"transition": "(+1/0)", "from_the_vacuum_eV": {"HSE06": -5.15, "screened hybrid": -5.19, "r²SCAN+rVV10": -5.19, "rev-vdW-DF2": -5.22, "r²SCAN+rVV10 with spin–orbit coupling": -5.18}, "above_the_valence_band_eV": {"HSE06": 0.96, "screened hybrid": 1.24, "r²SCAN+rVV10": 0.76, "rev-vdW-DF2": 0.71, "r²SCAN+rVV10 with spin–orbit coupling": 0.54}, "below_the_conduction_band_eV": {"HSE06": 1.4, "screened hybrid": 1.69, "r²SCAN+rVV10": 1.21, "rev-vdW-DF2": 1.16, "r²SCAN+rVV10 with spin–orbit coupling": 1.17}}, {"transition": "(0/-1)", "from_the_vacuum_eV": {"HSE06": -4.08, "screened hybrid": -4.11, "r²SCAN+rVV10": -4.14, "rev-vdW-DF2": -4.27, "r²SCAN+rVV10 with spin–orbit coupling": -4.15}, "above_the_valence_band_eV": {"HSE06": 2.04, "screened hybrid": 2.32, "r²SCAN+rVV10": 1.81, "rev-vdW-DF2": 1.66, "r²SCAN+rVV10 with spin–orbit coupling": 1.57}, "below_the_conduction_band_eV": {"HSE06": 0.32, "screened hybrid": 0.61, "r²SCAN+rVV10": 0.16, "rev-vdW-DF2": 0.21, "r²SCAN+rVV10 with spin–orbit coupling": 0.14}}], "agreement_of_the_methods": "HSE06, r²SCAN+rVV10 and rev-vdW-DF2 agree on the sign of the formation energy from the elements, and span 0.10 eV, or 2% of the largest. HSE06, screened hybrid, r²SCAN+rVV10 and rev-vdW-DF2 agree on its charge at mid-gap. From the vacuum, the 4 functionals' (+1/0) levels span 0.07 eV, or 3% of HSE06's gap. From the vacuum, the 4 functionals' (0/-1) levels span 0.19 eV, or 8% of HSE06's gap.", "states": [{"charge": 1, "method": "HSE06", "net_spin_μB": 0, "structure": "One Br lies 0.24 Å outwards and 0.12 Å sideways from a site of S, with 3 W at 2.57, 2.59 and 2.62 Å. A site of S is empty, and around it W–W is 2.99, 3.01 and 3.04 Å, against 3.16 Å in the perfect sheet. The two sites are 3.16 Å apart, in one plane of atoms.", "Bader_charges_e": ["Br -0.39"], "one_electron_levels_in_the_gap_eV": {"HSE06": ["1.67: empty, 67% on W, 30% on S", "1.75: empty, 68% on W, 30% on S"], "r²SCAN+rVV10 with spin–orbit coupling": ["0.96 (×2): empty", "1.18 (×2): empty", "1.55 (×2): empty"]}, "charge_correction_eV": 0.8, "nearest_atoms": ["Br 0.76 -1.32 1.79", "W -0.80 -0.39 -0.05", "W 0.81 -3.26 0.04", "W 0.75 2.18 -0.08", "W 2.40 -0.48 0.00", "W -2.29 2.20 -0.10", "S 0.79 -1.42 -1.50", "S 0.77 3.98 1.51", "S -2.30 3.98 1.50", "S -2.34 -1.33 1.52", "S -3.84 1.32 1.50", "S 2.33 1.35 1.52", "S 3.98 -1.40 1.56", "S 2.40 -4.16 1.59", "S -0.78 -4.16 1.59", "S -0.77 1.31 -1.69"]}, {"charge": 0, "method": "HSE06", "net_spin_μB": 1, "structure": "One Br lies 0.23 Å outwards and 0.15 Å sideways from a site of S, with 3 W at 2.60 (×2) and 2.62 Å. A site of S is empty, and around it W–W is 2.91, 3.07 and 3.11 Å, against 3.16 Å in the perfect sheet. The two sites are 3.16 Å apart, in one plane of atoms.", "largest_moments_μB": ["W 0.44", "W 0.34"], "Bader_charges_e": ["Br -0.42"], "one_electron_levels_in_the_gap_eV": {"HSE06": ["0.99: up, filled, 68% on W, 29% on S", "2.17: up, empty, 71% on W, 27% on S", "2.02: down, empty, 65% on W, 31% on S", "2.23: down, empty, 71% on W, 26% on S"], "r²SCAN+rVV10 with spin–orbit coupling": ["0.82: filled", "1.30: empty", "1.51: empty", "1.59: empty", "1.64: empty"]}, "nearest_atoms": ["Br 0.74 -1.31 1.78", "W -0.86 -0.41 -0.06", "W -2.25 2.14 -0.08", "W 0.82 -3.26 0.03", "W 2.42 -0.46 -0.02", "W 0.82 2.21 -0.14", "S -2.27 3.95 1.50", "S 0.80 -1.41 -1.49", "S 0.80 3.97 1.48", "S -3.82 1.29 1.51", "S 2.35 1.37 1.51", "S -2.36 -1.35 1.54", "S 3.99 -1.39 1.55", "S 2.41 -4.16 1.59", "S -0.77 -4.16 1.58", "S -0.74 1.29 -1.70"]}, {"charge": -1, "method": "HSE06", "net_spin_μB": 0, "structure": "One Br lies 0.27 Å outwards and 0.18 Å sideways from a site of S, with 3 W at 2.64 (×2) and 2.71 Å. A site of S is empty, and around it W–W is 2.80, 3.07 and 3.19 Å, against 3.16 Å in the perfect sheet. The two sites are 3.16 Å apart, in one plane of atoms. Of the host's atoms, these have drawn together: W–W from 3.16 to 2.80 Å.", "Bader_charges_e": ["Br -0.46"], "one_electron_levels_in_the_gap_eV": {"HSE06": ["1.29: filled, 67% on W, 29% on S"], "r²SCAN+rVV10 with spin–orbit coupling": ["1.06 (×2): filled"]}, "charge_correction_eV": 0.77, "nearest_atoms": ["Br 0.73 -1.30 1.82", "W -0.92 -0.34 -0.01", "W 0.83 -3.25 0.05", "W -2.29 2.10 -0.10", "W 2.46 -0.42 -0.07", "W 0.90 2.12 -0.20", "S 0.77 -1.37 -1.45", "S 0.83 3.89 1.43", "S -2.27 3.92 1.49", "S -3.84 1.27 1.52", "S -2.38 -1.34 1.58", "S 2.40 1.35 1.51", "S 2.43 -4.15 1.59", "S 3.99 -1.39 1.53", "S -0.75 -4.15 1.60", "S -0.73 1.30 -1.71"], "next_states_found": [{"higher_by_eV": {"HSE06": 0.17}, "net_spin_μB": 2, "structure": "One Br lies 0.28 Å outwards and 0.11 Å sideways from a site of S, with 3 W at 2.59 and 2.62 (×2) Å. A site of S is empty, and around it W–W is 3.05, 3.07 and 3.12 Å, against 3.16 Å in the perfect sheet. The two sites are 3.15 Å apart, in one plane of atoms."}]}], "run_times": ["r²SCAN+rVV10 single point in our DFT code (48 atoms): 13 s on 4 vCPUs (AMD EPYC).", "r²SCAN+rVV10 rough relaxations of the search, up to eight in turn, in our DFT code, 16 runs (47 atoms): 22 to 2,386 s each on 4 vCPUs (AMD EPYC 9755).", "relaxations with a learned potential, and not DFT (47 atoms): 5 s on one shared H100.", "r²SCAN+rVV10 single point in our DFT code, 5 runs (107 to 108 atoms): 21 to 94 s each on 16 vCPUs (AMD EPYC, AMD EPYC 9755).", "r²SCAN+rVV10 relaxation in our DFT code, 8 runs (107 atoms): 66 to 333 s each on 16 vCPUs (AMD EPYC 9755, Intel Xeon 6975P-C, Intel Xeon Platinum 8488C).", "HSE06 single point in our DFT code (108 atoms): 15 s on one H200.", "HSE06 relaxation in our DFT code, 5 runs (107 atoms): 12 to 30 s each on one H100.", "HSE06 search for a lower electronic state in our DFT code, 3 runs (107 atoms): 32 to 60 s each on one H100.", "r²SCAN+rVV10 search for a lower electronic state in our DFT code, 3 runs (107 atoms): 294 to 493 s each on 16 vCPUs (AMD EPYC 9755).", "screened hybrid single point in our DFT code (108 atoms): 20 s on one H200.", "screened hybrid single point with a search for a lower electronic state in our DFT code, 3 runs (107 atoms): 30 to 84 s each on one H100.", "rev-vdW-DF2 single point in our DFT code (108 atoms): 19 s on 16 vCPUs (AMD EPYC).", "rev-vdW-DF2 relaxation with a search for a lower electronic state in our DFT code, 3 runs (107 atoms): 80 to 246 s each on 16 vCPUs (AMD EPYC 9755).", "r²SCAN+rVV10 spin–orbit single point in our DFT code (108 atoms): 9 s on one H200.", "r²SCAN+rVV10 spin–orbit single point with a search for a lower electronic state in our DFT code, 3 runs (107 atoms): 16 to 33 s each on one H100."]}